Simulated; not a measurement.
{"formula": "C26H34N2O4S4", "space_group": "P-1", "property": "electric field gradients and quadrupole couplings", "method": {"name": "r²SCAN+rVV10", "program": "dft", "known_error": "In our tests on 74 crystals, 83 quadrupole couplings of various elements lay typically 10% from the measured ones, and within 25% four times in five, though small ones can be far off."}, "notes": ["The gradients are for atoms at rest. Vzz is the tensor's principal value of largest size. A coupling is the size of eQVzz/h, for the isotope's tabulated quadrupole moment Q (Stone, IAEA, INDC(NDS)-0833, 2021). A site's number counts its element's sites in the structure's order.", "Our tests had no ²H, and no ¹⁴N in a molecule. Where water or a CH₃, NH₃ or NH₄ group turns, a measured coupling is an average, and can be far smaller."], "caution": "Some of these results are doubtful; see the notes after them.", "values": {"sites": {"C1": {"Vzz_1e21_V_per_m2": 2.41, "asymmetry": 0.24}, "C2": {"Vzz_1e21_V_per_m2": 0.97, "asymmetry": 0.19}, "C3": {"Vzz_1e21_V_per_m2": 2.15, "asymmetry": 0.35}, "C4": {"Vzz_1e21_V_per_m2": 1.11, "asymmetry": 0.18}, "C5": {"Vzz_1e21_V_per_m2": 2.16, "asymmetry": 0.21}, "C6": {"Vzz_1e21_V_per_m2": -2.43, "asymmetry": 0.63}, "C7": {"Vzz_1e21_V_per_m2": 0.62, "asymmetry": 0.7}, "C8": {"Vzz_1e21_V_per_m2": -3.35, "asymmetry": 0.94}, "C9": {"Vzz_1e21_V_per_m2": -2.06, "asymmetry": 0.89}, "C10": {"Vzz_1e21_V_per_m2": 2.28, "asymmetry": 0.71}, "C11": {"Vzz_1e21_V_per_m2": 2.3, "asymmetry": 0.32}, "C12": {"Vzz_1e21_V_per_m2": -1.22, "asymmetry": 0.49}, "C13": {"Vzz_1e21_V_per_m2": 4.97, "asymmetry": 0.19}, "H1": {"Vzz_1e21_V_per_m2": 2.78, "asymmetry": 0.04, "isotope": "2H", "quadrupole_coupling_size_MHz": 0.192, "highest_NQR_line_MHz": 0.146}, "H2": {"Vzz_1e21_V_per_m2": 2.69, "asymmetry": 0.02, "isotope": "2H", "quadrupole_coupling_size_MHz": 0.186, "highest_NQR_line_MHz": 0.14}, "H3": {"Vzz_1e21_V_per_m2": 2.77, "asymmetry": 0.01, "isotope": "2H", "quadrupole_coupling_size_MHz": 0.191, "highest_NQR_line_MHz": 0.144}, "H4": {"Vzz_1e21_V_per_m2": 2.73, "asymmetry": 0.03, "isotope": "2H", "quadrupole_coupling_size_MHz": 0.188, "highest_NQR_line_MHz": 0.143}, "H5": {"Vzz_1e21_V_per_m2": 2.72, "asymmetry": 0.02, "isotope": "2H", "quadrupole_coupling_size_MHz": 0.188, "highest_NQR_line_MHz": 0.142}, "H6": {"Vzz_1e21_V_per_m2": 2.84, "asymmetry": 0.03, "isotope": "2H", "quadrupole_coupling_size_MHz": 0.196, "highest_NQR_line_MHz": 0.149}, "H7": {"Vzz_1e21_V_per_m2": 2.8, "asymmetry": 0.03, "isotope": "2H", "quadrupole_coupling_size_MHz": 0.193, "highest_NQR_line_MHz": 0.146}, "H8": {"Vzz_1e21_V_per_m2": 2.77, "asymmetry": 0.03, "isotope": "2H", "quadrupole_coupling_size_MHz": 0.191, "highest_NQR_line_MHz": 0.145}, "H9": {"Vzz_1e21_V_per_m2": 2.73, "asymmetry": 0.01, "isotope": "2H", "quadrupole_coupling_size_MHz": 0.189, "highest_NQR_line_MHz": 0.142}, "H10": {"Vzz_1e21_V_per_m2": 2.92, "asymmetry": 0.07, "isotope": "2H", "quadrupole_coupling_size_MHz": 0.202, "highest_NQR_line_MHz": 0.155}, "H11": {"Vzz_1e21_V_per_m2": 2.79, "asymmetry": 0.04, "isotope": "2H", "quadrupole_coupling_size_MHz": 0.193, "highest_NQR_line_MHz": 0.146}, "H12": {"Vzz_1e21_V_per_m2": 2.8, "asymmetry": 0.02, "isotope": "2H", "quadrupole_coupling_size_MHz": 0.194, "highest_NQR_line_MHz": 0.146}, "H13": {"Vzz_1e21_V_per_m2": 2.82, "asymmetry": 0.04, "isotope": "2H", "quadrupole_coupling_size_MHz": 0.195, "highest_NQR_line_MHz": 0.148}, "H14": {"Vzz_1e21_V_per_m2": 2.96, "asymmetry": 0.08, "isotope": "2H", "quadrupole_coupling_size_MHz": 0.205, "highest_NQR_line_MHz": 0.158}, "H15": {"Vzz_1e21_V_per_m2": 2.76, "asymmetry": 0.03, "isotope": "2H", "quadrupole_coupling_size_MHz": 0.191, "highest_NQR_line_MHz": 0.144}, "H16": {"Vzz_1e21_V_per_m2": 2.75, "asymmetry": 0.08, "isotope": "2H", "quadrupole_coupling_size_MHz": 0.19, "highest_NQR_line_MHz": 0.146}, "H17": {"Vzz_1e21_V_per_m2": 2.72, "asymmetry": 0.08, "isotope": "2H", "quadrupole_coupling_size_MHz": 0.188, "highest_NQR_line_MHz": 0.145}, "O1": {"Vzz_1e21_V_per_m2": -14.7, "asymmetry": 0.04, "isotope": "17O", "quadrupole_coupling_size_MHz": 9.07, "highest_NQR_line_MHz": 2.72}, "O2": {"Vzz_1e21_V_per_m2": 15.5, "asymmetry": 0.34, "isotope": "17O", "quadrupole_coupling_size_MHz": 9.6, "highest_NQR_line_MHz": 2.82}, "N": {"Vzz_1e21_V_per_m2": -9.7, "asymmetry": 0.04, "Vzz_axis": "at 62° to its shortest bond (to N)", "isotope": "14N", "quadrupole_coupling_size_MHz": 4.79, "highest_NQR_line_MHz": 3.64}, "S1": {"Vzz_1e21_V_per_m2": -21.4, "asymmetry": 0.87, "isotope": "33S", "quadrupole_coupling_size_MHz": 35.8, "highest_NQR_line_MHz": 20.1}, "S2": {"Vzz_1e21_V_per_m2": 18.6, "asymmetry": 0.9, "isotope": "33S", "quadrupole_coupling_size_MHz": 31.2, "highest_NQR_line_MHz": 17.5}}}, "structure": {"cell": {"a": 7.046, "b": 8.003, "c": 12.425, "alpha": 87.63, "beta": 83.18, "gamma": 65.81}, "sites": [["C", "2i", 0.032, 0.2897, 0.153], ["C", "2i", 0.0744, 0.7709, 0.3707], ["C", "2i", 0.0922, 0.1694, 0.5321], ["C", "2i", 0.1641, 0.3974, 0.1199], ["C", "2i", 0.2852, 0.8585, 0.7635], ["C", "2i", 0.2936, 0.7204, 0.6969], ["C", "2i", 0.3201, 0.7731, 0.0564], ["C", "2i", 0.404, 0.0922, 0.8118], ["C", "2i", 0.4167, 0.2473, 0.4221], ["C", "2i", 0.4239, 0.9424, 0.7387], ["C", "2i", 0.4288, 0.1102, 0.3519], ["C", "2i", 0.4428, 0.6645, 0.6024], ["C", "2i", 0.4532, 0.6983, 0.1484], ["H", "2i", 0.0044, 0.7962, 0.2945], ["H", "2i", 0.0207, 0.1946, 0.4563], ["H", "2i", 0.0684, 0.701, 0.9096], ["H", "2i", 0.0645, 0.5414, 0.1072], ["H", "2i", 0.1299, 0.1454, 0.1658], ["H", "2i", 0.174, 0.8456, 0.369], ["H", "2i", 0.1738, 0.6249, 0.375], ["H", "2i", 0.1539, 0.8405, 0.0859], ["H", "2i", 0.1971, 0.0246, 0.5369], ["H", "2i", 0.1723, 0.9051, 0.8344], ["H", "2i", 0.2653, 0.3892, 0.1819], ["H", "2i", 0.2619, 0.3395, 0.0445], ["H", "2i", 0.3412, 0.6599, 0.0033], ["H", "2i", 0.3259, 0.0409, 0.3686], ["H", "2i", 0.366, 0.8704, 0.0082], ["H", "2i", 0.3947, 0.6174, 0.2043], ["H", "2i", 0.3838, 0.3844, 0.8807], ["O", "2i", 0.2672, 0.1515, 0.8873], ["O", "2i", 0.4465, 0.8459, 0.2144], ["N", "2i", 0.4355, 0.5262, 0.5431], ["S", "2i", 0.1263, 0.6079, 0.7218], ["S", "2i", 0.2368, 0.3111, 0.5371]], "relaxed_in": "r²SCAN+rVV10", "starting_structure": "a measured one from the Crystallography Open Database"}, "ground_state": {"method": "r²SCAN+rVV10", "program": "dft", "energy_above_hull_meV_per_atom": 168, "magnetic_order": "none"}, "notes_on_the_results": {"notes": ["By Löwdin's projections, N's p orbital along the axis of Vzz holds 1.53 electrons, and the two across it 1.10 each on average. These counts move charge from anions to cations, so they compare only between sites with like neighbours, and to about 0.03 electron. In our tests such counts followed large changes of a gradient, but not always those of about 10%.", "Where the asymmetry is near 1, Vzz's sign and axis say little.", "The remaining notes are on the crystal's structure and ground state.", "Its volume ends 5% smaller than in the measured structure from which it began. The calculation leaves out thermal and zero-point expansion.", "In our tests on crystals of molecules, so narrow a gap in r²SCAN+rVV10 was typically 25 to 40% narrower than HSE06's, which may itself be too narrow."]}, "run_times": {"this_property": ["r²SCAN+rVV10 single point with electric field gradients (70 atoms, 80 k-points): 27 s on 16 vCPUs (AMD EPYC).", "r²SCAN+rVV10 single point (70 atoms, 80 k-points): 55 s on 16 vCPUs (AMD EPYC).", "Together these used 22 vCPU-minutes."]}}